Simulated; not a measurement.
{"formula": "C24H20BRb", "space_group": "I-42m", "property": "point defect", "of": {"defect": "H vacancy", "site": ["H", "16j", 0.0459, 0.2292, 0.6482]}, "method": {"name": "r²SCAN+rVV10 supercell at one k-point, searched from several starting structures in PBEsol, corrected for its size, and set against HSE06's band edges", "program": "VASP 6.6.1, with our DFT code for the band edges and the permittivity, and pydefect 0.10.1 for the correction"}, "notes": ["The remaining notes are on the crystal's structure and ground state.", "The gap in r²SCAN+rVV10 is typically 20 to 30% too narrow, by our tests."], "caution": "Some of these results are doubtful; see the notes after them.", "structure": {"cell": {"a": 11.008, "c": 7.984}, "sites": [["Rb", "2a", 0, 0, 0], ["B", "2b", 0, 0, 0.5], ["C", "8i", 0.0824, 0.0824, 0.3729], ["C", "8i", 0.2096, 0.2096, 0.1164], ["C", "16j", 0.0395, 0.1926, 0.3065], ["C", "16j", 0.1014, 0.2554, 0.1812], ["H", "8i", 0.2571, 0.2571, 0.0168], ["H", "16j", 0.0459, 0.2292, 0.6482], ["H", "16j", 0.0644, 0.3398, 0.1328]], "relaxed_in": "r²SCAN+rVV10", "starting_structure": "a measured one from the Crystallography Open Database"}, "values": {"stable_charges": null, "transition_levels": null, "formation_energy_with_fermi_level_at_valence_band_top_eV": null, "formation_energy_with_fermi_level_in_mid_gap_eV": null}, "ground_state": {"method": "r²SCAN+rVV10", "program": "our DFT code", "energy_above_hull_meV_per_atom": 133, "magnetic_order": "none"}, "notes_on_the_results": {"notes": ["Charges from +3 to −1 were calculated, in a supercell of 92 atoms whose images lie 8.7 Å apart. There, at one mean-value k-point, away from Γ, VASP relaxed ten defect structures with PBEsol, and then, with r²SCAN+rVV10, the best at each charge that the defect held. A relaxation stops, often at its first step in the second functional, once it is predicted to gain under 4 meV more in the first or 8 meV in the second, and that gain is counted. One that runs out of steps may have up to 50 meV left. The size correction (after Kumagai and Oba) uses a static permittivity of 2.9 to 3.0 by axis. Of three sites it is on the one that is lowest at a charge of +1, by 0.14 and 0.59 eV in PBEsol. Its other charges were started only there, and on another site its levels may differ.", "The band edges are HSE06's, by our DFT code, 4.7 eV apart. Aligned by the mean electrostatic potential, HSE06's valence-band top lies 0.38 eV below r²SCAN+rVV10's, and its conduction-band bottom 0.38 eV above r²SCAN+rVV10's, whose gap is 3.97 eV with the supercell's settings. Unless it is said below, a deep level stays put while those edges move, so its depth changes by that edge's shift.", "The defect's levels aren't settled, since at a charge of +3 the whole cell rearranged. Started from the same rearrangement, the perfect supercell gains nothing that matters in PBEsol, so the rearrangement is the defect's own, and reaches too far for this cell.", "The study goes on without counting those runs of the defect, so none of the numbers below is settled. That leaves no calculated state at a charge of +3, though one there may be stable. It may lie far lower, so any formation energy below may be far too high, and any charge beyond those that were calculated is a guess. As the Fermi level rises through the gap, the defect's charge goes from +2 to +1, then 0, then −1. (+2/+1) lies 0.05 eV above the valence-band top and 4.67 eV below the conduction-band bottom. (+1/0) lies 0.29 eV above the valence-band top and 4.44 eV below the conduction-band bottom. (0/−1) lies 4.01 eV above the valence-band top and 0.72 eV below the conduction-band bottom.", "At a charge of +1, its nearest C (at first 1.09 Å away) moves about 0.25 Å outwards. At a charge of 0, with one unpaired electron and 71% of the atoms' spin on one C, its nearest C (at first 1.09 Å away) moves about 0.05 Å outwards. At a charge of +2, with one unpaired electron, its nearest C (at first 1.09 Å away) moves about 0.2 Å outwards. At a charge of −1, its nearest C (at first 1.09 Å away) moves about 0.1 Å inwards.", "Formation energy, not settled: 2.15 eV with the Fermi level in mid-gap (1.81 eV at the valence-band top and 1.44 eV at the conduction-band bottom), with a chemical potential, counted from the element at 0 K, of −0.32 eV for H, in equilibrium with elemental C and solid CH₄ from the Materials Project. By these energies the crystal can't form from H₂ at 1000 K and 1 bar (−0.71 eV for H), so, of the growths that its competing phases allow, the one that needs the least of that gas is taken, whether or not it is the best. These energies put the crystal 133 meV per atom above its competing phases of other formulas, so it is taken as level with them, which narrows the chemical potentials' range or fixes them.", "At a charge of −1 the defect can capture a hole from the valence-band top, which frees 4.01 eV. Its luminescence isn't settled, since its levels aren't, so these numbers are only for information. The atoms then move, by 1.6 amu^½ Å in mass-weighted distance, and give 0.44 eV to phonons, so the emission peaks at 3.57 eV. Of that relaxation, 0.05 eV is the correction for the cell's size, mostly for the ions' polarisation beyond it. The motion and its forces are only those within the cell. By the forces that set off that motion, the phonons' mean energy is 111 meV, and so the Huang–Rhys factor is 3.9. That makes the band 0.52 eV wide at half its height in the cold, and 0.53 eV at 300 K. The two states' parabolas cross 7.3 eV up, which is the classical barrier to capture without light. Any error in HSE06's gap passes into these energies.", "At a charge of +3 at least one starting structure didn't settle, or rearranged the whole cell, and is left out. That near the valence-band top, and at so high a charge, (+2/+1) may not lie in the gap at all, given the error of the correction for the cell's size.", "These further numbers aren't settled. A state at a charge of +3 isn't counted, since the whole cell rearranged. If it is counted, then by r²SCAN+rVV10's own states, at +3, +2, +1, 0 and −1, (+3/0) lies 0.38 eV above the valence-band top."], "on_the_method": {"known_error": "This sort of defect wasn't checked systematically, but donors' levels deeper than 0.1 eV were 0.4 eV from measured ones on average, and anion vacancies' 0.6 eV; formation energies were 0.5 eV off for Schottky and Frenkel pairs, nearly all in halides, and a like calculation of neutral oxygen vacancies was 0.8 eV off."}}, "run_times": {"this_property": ["Our DFT code, r²SCAN single point (46 atoms, 3×3×3 k-mesh): 15 s on 4 vCPUs (AMD EPYC).", "Our DFT code, r²SCAN single point (46 atoms, 96 k-points): 13 s on 16 vCPUs (AMD EPYC).", "Our DFT code, r²SCAN single point with band energies, 2 runs (46 atoms, 3×3×3 k-mesh): 12 s (bands at 32 k-points) and 20 s (bands at 42 k-points) on 16 vCPUs (AMD EPYC).", "Our DFT code, HSE06 single point with band energies (46 atoms, 3×3×3 k-mesh, bands at 3 k-points): 1.9 min on 16 vCPUs (AMD EPYC).", "Our DFT code, r²SCAN single point with band energies (46 atoms, 45 k-points, bands at 4 k-points): 9 s on 16 vCPUs (AMD EPYC).", "Our DFT code, r²SCAN DFPT Γ-point phonons, permittivity and Born charges with their ground state (46 atoms, 3×3×3 k-mesh, further k-points of its own for the field's response): 68 s on 16 vCPUs (AMD EPYC).", "pydefect, finite-size charge corrections, 12 runs: 2 to 3 s each on 4 vCPUs (AMD EPYC), summing to 27 s.", "Its runs, timed or not, include those on the perfect crystal, and any on an element, but not those behind its hull of competing phases."]}}